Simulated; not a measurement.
{"title": "NF₃ breaking its N–F bond, on bare Au(111)", "sort": "an etchant's dissociation", "process": "chemical etching, by neutral molecules or atoms in a vacuum, with no ions, light or solvent", "equation": "the surface + NF₃(g) → F (on 3 Au) + NF₂ (near the surface, with no covalent bond to it)", "notation": "A star marks an atom that is bound to the rest of the solid, a dot a dangling bond, and (g) one molecule or atom in the gas.", "surface": "bare Au(111).", "molecules": ["NF₃, nitrogen trifluoride"], "series": [{"series": "A molecule breaks one of its bonds on a bare surface (the surface: bare Au(111))", "what_changes": "the etchant", "here": "NF₃"}, {"series": "A molecule breaks one of its bonds on a bare surface (the etchant: NF₃)", "what_changes": "the surface and its site", "here": "bare Au(111)"}], "method": {"slab": "The slab was cut from the bulk crystal, with 4 atomic layers. The lowest 2 are held at the bulk's places. For this record DFT relaxed all but the 32 held atoms of the slab's 64 (Au₆₄), in a periodic cell of 11.60 by 11.60 Å at 120° (1.16 nm²) that is 27.5 Å high.", "dft": "Plane-wave PAW DFT, with a cutoff of 570 eV (around which the plane waves fade out), a 4×4 mesh of k-points shifted from Γ by 0.5 and 0.5 of a step, Gaussian smearing of 0.2 eV and a dipole correction. Each gas is one molecule in a box, at the same cutoff. Structures were converged on r²SCAN+rVV10's own forces, to 0.03 eV/Å unless a doubt says otherwise, by our optimiser, in which a learned potential only chooses the next point. Each energy is then a single point with a search for lower electronic states, magnetic ones included. The values in rev-vdW-DF2 and RPBE are such single points on r²SCAN+rVV10's structures, and not those methods' own minima or saddles. RPBE has no dispersion term, so can put a state that dispersion binds, as it does a large adsorbed molecule, far too high.", "search": "Paths were searched with the potential PET-MAD (PET-MAD-S 1.6, learned from r²SCAN without spin), with D3(BJ) added. From 2 choices of reacting atoms it relaxed 112 poses with the bonds half made, tried to climb from 20 of them to saddles, and drove the bonds from 10 other starts, and found 15 paths, repeats included. The choices were of these sorts: with only F drawn to Au; with F drawn to Au and N to Au. 5 of the lowest paths were then tried in DFT. The record gives one that runs downhill from the gas if there is one, and otherwise the lowest, preferring those without side reactions. Each saddle has a negative curvature in DFT, and was followed down on both sides. A lower path, or another reaction altogether, may exist. Any barrier between the gas and the path's start wasn't searched for in DFT. Beside those counts, a second search from 40 new starts, with another learned potential, offered DFT one further path. The lowest product was sought from poses of the whole gas, and then by 625 relaxations in another learned potential, with the fragments set down at random sites or as in like cases' products. DFT relaxed 4 of the forms that those searches gave. The times that are listed leave out those searches' runs on the potentials.", "zero_point_terms": "They are harmonic, from the vibrations of 5 atoms at and around the reacting bonds, with all the others held.", "warnings": "The optimiser's points go through the program's interface for dynamics, which can warn of a trajectory's energy whenever the search jumps to an unrelated structure. A real change of electronic state at a given structure shows against its single point, and is then listed as a doubt."}, "known_errors": ["This sort of step hasn't been checked against measurements. Where 17 saddles from the same search were set against experiments, mostly for small molecules on silicon and metals, r²SCAN+rVV10's energy from the gas was off by 0.38 eV on average (70% of their mean size), and too low in 16. In a related check of 14 measured bonds of H, O, Cl and I atoms to metals, r²SCAN+rVV10 overbound by a mean 12% (28% in the four with a halogen), where RPBE erred by 5%.", "In a random 44 steps with a whole barrier, a harder search from another seed moved that by a mean 0.04 eV (3%), and lowered no highest saddle by over 0.05 eV, but in two it found only a barrier 0.3 or 0.5 eV (5 or 48%) higher. Of eight with a partial or stray path, it lowered one by 1.05 eV (75% of those barriers' mean). Of 11 with no barrier, it gave a saddle in one. ", "Energies are electronic ones, extrapolated to no smearing, with no zero-point, thermal or entropy terms and no spin–orbit coupling. They hold for this slab and coverage, and the slab's size wasn't varied for this case."], "doubts": ["The slab lacks the real face's herringbone reconstruction.", "Some of these results are doubtful; see the notes after them."], "reacting_bonds": {"mechanism_searched": "One N–F bond parts. The halves were drawn towards open atoms of the surface, but are free to end anywhere, or to part further.", "site_and_mechanism": "with only F drawn to Au", "bonds_to_break": ["F66–N65"], "pairs_that_the_search_drew_together": ["Au49–F66"]}, "outcome": "One saddle was found on the path. The lowest product found with no other bond of the gas parted is F (on 3 Au) + NF₂ (on 1 Au).", "values": [{"quantity": "barrier", "definition": "The energy of the saddle less that of the path's start.", "eV": {"r²SCAN+rVV10": 0.46, "rev-vdW-DF2": 0.38, "RPBE": 0.46}, "agreement": "The slab's 2 methods with dispersion span 0.08 eV, or 17% of r²SCAN+rVV10's value.", "zero_point_term_to_add_eV": {"r²SCAN+rVV10": -0.06}}, {"quantity": "saddle's energy from the gas", "definition": "The energy of the saddle less that of the reactants apart. It's negative where the saddle lies below the gas's level.", "eV": {"r²SCAN+rVV10": 0.23, "rev-vdW-DF2": 0.25, "RPBE": 0.63}, "agreement": "The slab's 2 methods with dispersion agree on the sign, and span 0.02 eV, or 9% of r²SCAN+rVV10's value. RPBE, without dispersion, has the same sign as r²SCAN+rVV10.", "zero_point_term_to_add_eV": {"r²SCAN+rVV10": -0.05}}, {"quantity": "reverse barrier", "definition": "The energy of the saddle less that of the path's end.", "eV": {"r²SCAN+rVV10": 0.82, "rev-vdW-DF2": 0.38, "RPBE": 0.26}, "agreement": "The slab's 2 methods with dispersion span 0.44 eV, or 54% of r²SCAN+rVV10's value.", "zero_point_term_to_add_eV": {"r²SCAN+rVV10": 0.01}}, {"quantity": "largest rise", "definition": "Each method's own largest rise from one state to a later one, between the reactants and the products, among the states that it calculated. In r²SCAN+rVV10 it's from the path's start to the saddle.", "eV": {"r²SCAN+rVV10": 0.46, "rev-vdW-DF2": 0.38, "RPBE": 0.63}, "agreement": "The slab's 2 methods with dispersion span 0.08 eV, or 17% of r²SCAN+rVV10's value.", "zero_point_term_to_add_eV": {"r²SCAN+rVV10": -0.06}}, {"quantity": "adsorption energy", "definition": "The energy of the path's start less that of the reactants apart. It's negative where the gas binds, before it reacts. Only places near the reacting sites were searched.", "eV": {"r²SCAN+rVV10": -0.23, "rev-vdW-DF2": -0.13, "RPBE": 0.17}, "agreement": "The slab's 2 methods with dispersion agree on the sign, and span 0.10 eV, or 43% of r²SCAN+rVV10's value. RPBE, without dispersion, has the opposite sign to r²SCAN+rVV10.", "zero_point_term_to_add_eV": {"r²SCAN+rVV10": 0.01}}, {"quantity": "reaction energy", "definition": "The energy of the path's end less that of the reactants apart. It's negative where the step releases energy. The product is the minimum in which this path ends, and may not be the lowest.", "eV": {"r²SCAN+rVV10": -0.6, "rev-vdW-DF2": -0.12, "RPBE": 0.37}, "agreement": "The slab's 2 methods with dispersion agree on the sign, and span 0.48 eV, or 80% of r²SCAN+rVV10's value. RPBE, without dispersion, has the opposite sign to r²SCAN+rVV10.", "zero_point_term_to_add_eV": {"r²SCAN+rVV10": -0.06}}, {"quantity": "reaction energy to the lowest product found", "definition": "The energy of the same bond's splitting, to the lowest product of a separate search over sites and conformers, which a learned potential proposed and DFT relaxed. No path to that product was calculated. This case's series take this value. In it N65 is bonded to F68, F67 and Au50; F66 is bonded to Au61, Au49 and Au64.", "eV": {"r²SCAN+rVV10": -0.75, "rev-vdW-DF2": -0.39, "RPBE": 0.4}, "agreement": "The slab's 2 methods with dispersion agree on the sign, and span 0.36 eV, or 48% of r²SCAN+rVV10's value. RPBE, without dispersion, has the opposite sign to r²SCAN+rVV10."}], "rate_constants": {"about": "log₁₀ of rates in s⁻¹ over one saddle at one site, by harmonic transition-state theory. Each takes its method's energies, and r²SCAN+rVV10's quantum vibrations of the atoms that the zero-point terms cover, with those under 50 cm⁻¹ raised to that. The spread is that of the methods with dispersion. It isn't the whole error, since tunnelling, other paths, anharmonic motion and the other atoms' entropy are left out. None is given where a barrier is too low for the theory, or from a molecule that the method binds by under 3kT. They haven't been checked against measurements, and aren't rates of growth or etching.", "tables": [{"of": "From the gas over the saddle. It's for a free site and an ideal gas at 1 Torr, and holds while adsorbed molecules mostly desorb again. None is given where they would mostly fill the site.", "rates": [{"celsius": 25, "log10_per_second": {"r²SCAN+rVV10": -0.9, "rev-vdW-DF2": -1.4, "RPBE": -7.7}, "spread_in_decades": 0.5}, {"celsius": 250, "log10_per_second": {"r²SCAN+rVV10": 1.0, "rev-vdW-DF2": 0.7, "RPBE": -2.9}, "spread_in_decades": 0.3}, {"celsius": 600, "log10_per_second": {"r²SCAN+rVV10": 2.2, "rev-vdW-DF2": 2.1, "RPBE": -0.1}, "spread_in_decades": 0.1}]}, {"of": "From the path's start over the saddle. The molecule can desorb instead, so this doesn't rank gases by how readily they react.", "rates": [{"celsius": 25, "log10_per_second": {"r²SCAN+rVV10": 5.7, "rev-vdW-DF2": 7.1, "RPBE": null}, "spread_in_decades": 1.4}, {"celsius": 250, "log10_per_second": {"r²SCAN+rVV10": 8.8, "rev-vdW-DF2": null, "RPBE": null}}, {"celsius": 600, "log10_per_second": {"r²SCAN+rVV10": 10.5, "rev-vdW-DF2": null, "RPBE": null}}]}, {"of": "Backwards from the path's end over the saddle.", "rates": [{"celsius": 25, "log10_per_second": {"r²SCAN+rVV10": -1.7, "rev-vdW-DF2": 5.8, "RPBE": 7.8}, "spread_in_decades": 7.5}, {"celsius": 250, "log10_per_second": {"r²SCAN+rVV10": 4.3, "rev-vdW-DF2": 8.6, "RPBE": 9.7}, "spread_in_decades": 4.3}, {"celsius": 600, "log10_per_second": {"r²SCAN+rVV10": 7.5, "rev-vdW-DF2": 10.1, "RPBE": 10.7}, "spread_in_decades": 2.6}]}]}, "states": {"about": "All of these are r²SCAN+rVV10's, unless a key names another method. An atom's number is its place in the cell, and a bonded neighbour is any atom within about 1.3 times the sum of the covalent radii, which at a saddle can be a mere contact. Energies count from the surface before the step, with any arriving gas far away. An imaginary wavenumber is from DFT's curvature along a direction that the optimiser's model gave, so its size is a lower limit. Atoms' moments are Hirshfeld's. Where a molecule has no bound empty level, its LUMO is a state of its box. A d band's centre is taken from 10 eV below the Fermi level to 5 eV above. The dipole is the whole cell's, and is positive where its positive end is on top.", "in_order": [{"state": "the surface before the step", "is": "a minimum", "bonded_neighbours_Å": {"Au49": "9 Au at 2.90 to 2.92"}, "bader_charges_e": {"Au49": -0.03}, "work_function_eV": 5.26, "d_band_centres_from_the_fermi_level_eV": {"Au49": -3.68}, "dipole_e_Å": -0.01}, {"state": "the arriving gas", "is": "a molecule of NF₃", "lengths_Å": {"F66–N65": 1.38}, "bonded_neighbours_Å": {"N65": "F67 1.38, F68 1.38, F66 1.38", "F66": "N65 1.38"}, "bader_charges_e": {"N65": 0.88, "F66": -0.29}, "homo_lumo_gap_eV": {"r²SCAN+rVV10": 8.08}}, {"state": "the path's start", "is": "a minimum", "energy_eV": -0.23, "lengths_Å": {"F66–N65": 1.38, "Au49–F66": 3.22}, "bonded_neighbours_Å": {"Au49": "9 Au at 2.90 to 2.91", "N65": "F68 1.38, F67 1.38, F66 1.38", "F66": "N65 1.38"}, "bader_charges_e": {"Au49": -0.01, "N65": 0.88, "F66": -0.3, "sum over the atoms from the gas": -0.03}, "work_function_eV": 5.1, "dipole_e_Å": 0.1}, {"state": "the saddle", "is": "a saddle", "energy_eV": 0.23, "lengths_Å": {"F66–N65": 1.76, "Au49–F66": 2.28}, "imaginary_wavenumber_per_cm": 519, "bonded_neighbours_Å": {"Au49": "F66 2.28, 9 Au at 2.89 to 2.94", "N65": "F68 1.35, F67 1.35", "F66": "Au49 2.28"}, "bader_charges_e": {"Au49": 0.14, "N65": 0.76, "F66": -0.47, "sum over the atoms from the gas": -0.29}, "moments_muB": {"cell": 0.33, "Au49": -0.01, "N65": 0.25, "F66": -0.01}, "work_function_eV": 5.28, "dipole_e_Å": -0.02}, {"state": "the path's end", "is": "a minimum", "energy_eV": -0.6, "lengths_Å": {"F66–N65": 2.83, "Au49–F66": 2.33}, "bonded_neighbours_Å": {"Au49": "F66 2.33, Au33 2.78, Au61 2.78, Au50 2.79, Au36 2.93, Au64 2.93, Au37 2.93, Au54 2.94", "N65": "F67 1.36, F68 1.36", "F66": "Au49 2.33, Au53 2.35, Au52 2.36"}, "bader_charges_e": {"Au49": 0.14, "N65": 0.63, "F66": -0.66, "sum over the atoms from the gas": -0.69}, "moments_muB": {"cell": 0.99, "Au49": 0.0, "N65": 0.74, "F66": 0.01}, "work_function_eV": 5.41, "dipole_e_Å": -0.09, "other_bonds_since_the_reactants": "Au52–F66 and Au53–F66 formed"}]}, "structures": {"about": "Positions in Å of the reacting groups and the atoms that hold them, with the vacuum along +z. The minima and saddles are r²SCAN+rVV10's. The slab is periodic in its plane, so two bonded atoms may be printed a cell apart.", "the path's start": "Au49 -0.01 6.70 13.09; Au52 1.44 4.19 13.11; Au53 2.89 6.70 13.11; N65 -1.10 7.56 16.91; F66 -0.22 6.67 16.31; F67 -2.29 7.22 16.30; F68 -0.78 8.74 16.28", "the saddle": "Au49 0.00 6.69 13.08; Au52 1.45 4.17 13.10; Au53 2.91 6.70 13.10; N65 -0.79 7.29 16.84; F66 -0.05 6.69 15.36; F67 -2.07 6.99 16.56; F68 -0.72 8.61 16.57", "the path's end": "Au49 -0.18 6.80 13.07; Au52 1.45 4.00 13.08; Au53 3.07 6.79 13.07; N65 1.31 7.62 16.73; F66 1.42 5.89 14.50; F67 0.17 8.02 16.13; F68 2.28 8.29 16.05"}, "notes_on_the_results": {"doubts": ["The single point of the lowest product has a force of 0.23 eV/Å, where the run that made its structure had 0.01. That run had no spin, and the single point has moments."]}, "run_times": ["search for the step's paths with the learned potential PET-MAD and D3(BJ) (68 atoms): 2,165 s on 16 vCPUs (AMD EPYC).", "starts for a second search with the learned potential PET-MAD and D3(BJ) (68 atoms): 157 s on 8 vCPUs (Intel Xeon).", "searches for saddles and their ends with a learned potential, and not DFT (68 atoms): 42 s on one shared H100.", "single points on a second search's paths with the learned potential PET-MAD and D3(BJ) (68 atoms): 35 s on 4 vCPUs (AMD EPYC).", "r²SCAN+rVV10 relaxation, with the learned potential PET-MAD choosing the steps, 9 runs (64 to 68 atoms): 204 to 1,227 s each on 32 vCPUs (AMD EPYC 9755, Intel Xeon).", "r²SCAN+rVV10 single point, with a search for lower electronic states, 16 runs (64 to 68 atoms): 755 to 2,257 s each on 32 vCPUs (AMD EPYC, AMD EPYC 9755, Intel Xeon, Intel Xeon 6975P-C).", "r²SCAN+rVV10 relaxation of a molecule in the DFT code, with the learned potential PET-MAD choosing the steps (4 atoms): 17 s on 8 vCPUs (AMD EPYC).", "r²SCAN+rVV10 single point of a molecule in the DFT code, with a search for lower electronic states (4 atoms): 14 s on 8 vCPUs (AMD EPYC).", "r²SCAN+rVV10 search for saddles and their ends in the DFT code, with the learned potential PET-MAD choosing the steps, 2 runs (68 atoms): 47,301 to 49,450 s each on 32 vCPUs (AMD EPYC, Intel Xeon).", "rev-vdW-DF2 single point, with a search for lower electronic states, 2 runs (64 to 68 atoms): 411 to 543 s each on 32 vCPUs (AMD EPYC 9755, Intel Xeon 6975P-C).", "RPBE single point, with a search for lower electronic states, 2 runs (64 to 68 atoms): 351 to 612 s each on 32 vCPUs (AMD EPYC 9755, Intel Xeon 6975P-C).", "rev-vdW-DF2 single point of a molecule in the DFT code, with a search for lower electronic states (4 atoms): 11 s on 8 vCPUs (AMD EPYC).", "RPBE single point of a molecule in the DFT code, with a search for lower electronic states (4 atoms): 6 s on 8 vCPUs (AMD EPYC).", "rev-vdW-DF2 single points on 3 structures in the DFT code, with a search for lower electronic states (68 atoms): 1,723 s on 32 vCPUs (Intel Xeon 6975P-C).", "RPBE single points on 3 structures in the DFT code, with a search for lower electronic states (68 atoms): 1,713 s on 32 vCPUs (AMD EPYC 9755).", "r²SCAN+rVV10 force constants by finite differences in the DFT code, 4 runs (64 to 68 atoms): 381 to 4,469 s each on 32 vCPUs (AMD EPYC 9755, Intel Xeon 6975P-C).", "r²SCAN+rVV10 force constants by finite differences in the DFT code (4 atoms): 47 s on 8 vCPUs (AMD EPYC)."]}